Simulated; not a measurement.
{"material": "amorphous Al₆₉Si₂₃Ca₈ oxide", "nominal_atomic_percent": {"Al": 26.8, "Ca": 3.11, "O": 61.17, "Si": 8.93}, "how_its_cells_were_made": "The learned potential PET-MAD-S 1.6 cooled 6 melts of about 100 atoms (starting temperature 3500 to 4000 K) at 77 to 89 K/ps, with its pressure corrected to DFT's, to 45% of their starting temperature, and then to 300 K in a few ps. VASP, in r²SCAN+rVV10 without spin, then relaxed each glass's atoms and volume at 0 K. Springs kept the hot anions from pairing. So fast a quench leaves more disorder than a real glass has, and the composition may really crystallise or unmix.", "cell": "Number 2 of 6. One cell's values scatter about the glass's.", "atoms_in_the_cell": {"Al": 28, "Ca": 3, "O": 63, "Si": 9}, "structure": {"method": "A learned potential's quench, last relaxed in r²SCAN+rVV10 by our DFT code.", "cubic_cell_side_angstrom": 10.691, "positions_angstrom": {"Al": [[0.7, 3.03, 2.81], [6.31, 1.94, 3.13], [3.46, 2.0, 4.24], [5.85, 5.08, 0.09], [10.02, 7.37, 0.11], [9.81, 0.43, 7.33], [0.71, 3.25, 5.54], [8.35, 5.1, 9.25], [2.3, 0.46, 1.54], [2.4, 1.93, 9.71], [7.27, 7.9, 1.33], [2.89, 5.31, 1.5], [4.28, 2.56, 7.41], [6.53, 7.0, 7.54], [2.55, 9.71, 3.77], [4.5, 2.69, 1.39], [8.65, 2.37, 4.56], [0.03, 5.7, 2.62], [8.16, 3.08, 1.08], [5.79, 0.77, 5.98], [6.82, 0.47, 0.79], [9.94, 1.24, 1.57], [3.54, 10.19, 8.29], [7.41, 1.07, 8.26], [4.26, 8.67, 5.82], [5.42, 6.58, 2.65], [5.89, 9.54, 3.55], [7.9, 9.23, 5.9]], "Ca": [[9.1, 5.74, 6.53], [2.63, 8.06, 0.21], [10.6, 8.67, 2.61]], "O": [[9.54, 1.14, 5.63], [6.58, 0.24, 9.6], [0.47, 2.46, 7.08], [4.47, 4.38, 1.06], [10.33, 10.67, 8.92], [2.86, 6.12, 5.33], [7.44, 4.22, 10.57], [0.57, 4.94, 5.93], [0.76, 10.28, 4.0], [3.39, 3.46, 9.03], [4.69, 2.68, 3.16], [0.74, 2.54, 9.63], [8.98, 5.52, 2.96], [8.92, 8.12, 1.27], [9.06, 9.37, 4.58], [4.7, 9.95, 6.96], [7.29, 5.49, 7.93], [1.87, 0.09, 10.38], [3.23, 1.81, 0.65], [0.71, 7.38, 6.52], [8.97, 1.92, 8.27], [4.89, 7.02, 6.55], [4.37, 4.19, 6.59], [3.3, 1.22, 8.31], [6.4, 9.89, 5.19], [1.99, 2.87, 4.4], [6.45, 8.05, 2.9], [4.22, 1.62, 5.75], [3.73, 6.64, 2.22], [9.27, 0.94, 3.26], [4.29, 9.01, 4.06], [1.47, 4.56, 2.34], [2.46, 8.98, 5.51], [0.6, 6.72, 3.98], [0.44, 6.75, 1.32], [3.18, 0.6, 3.24], [9.72, 4.33, 8.47], [6.29, 6.47, 1.03], [2.22, 9.09, 8.03], [6.09, 2.12, 1.06], [6.3, 5.44, 3.63], [4.32, 9.49, 9.74], [2.2, 9.37, 2.02], [6.45, 8.22, 8.77], [7.56, 3.27, 2.81], [2.89, 5.88, 7.91], [10.34, 10.35, 0.91], [9.88, 3.12, 1.54], [8.15, 4.13, 5.12], [0.14, 9.94, 6.51], [7.7, 7.59, 6.36], [9.0, 6.56, 9.77], [6.49, 9.3, 0.55], [6.91, 1.71, 4.79], [8.06, 10.45, 7.22], [0.99, 1.53, 2.02], [6.01, 1.79, 7.48], [2.55, 5.67, 10.49], [0.52, 8.48, 10.11], [6.32, 0.22, 2.56], [10.27, 3.16, 4.18], [8.36, 1.34, 0.7], [4.97, 5.55, 9.38]], "Si": [[5.94, 9.38, 9.68], [10.38, 2.86, 8.46], [7.74, 4.75, 3.68], [0.37, 10.09, 10.18], [1.31, 8.89, 6.72], [3.42, 5.09, 9.24], [9.98, 0.02, 4.48], [3.82, 5.69, 6.58], [1.23, 6.3, 5.4]]}}, "density": {"method": "The volume that VASP's r²SCAN+rVV10 gave after the learned potential's quench.", "known_error": "It was 4% from the measured density (root mean square) in 45 oxide glasses and dense films.", "g_per_cm3": 2.9}, "thermal_conductivity": {"method": "Calculated by the harmonic theory of Allen and Feldman, in r²SCAN+rVV10 without spin, by our plane-wave PAW DFT code. That relaxed the cell's atoms again at its volume, to 0.003 eV/Å, and found its force constants by perturbation theory, at 500 eV and Γ. They were interpolated to 4×4×4 wavevectors, with the long-ranged forces of the Born charges. A mode's diffusivity sums its couplings to the others by the heat flux, and we gave that sum's delta function a Gaussian's standard deviation of 1.4 meV, which is four spacings of the lower half of the modes. The modes have Bose–Einstein statistics, and the structure is frozen at every temperature. Anharmonicity, the long free paths of sound waves, any electrons' heat and a film's interfaces are left out.", "known_error": "It usually reads low, and it failed its check on films. For about 55 bulk oxide glasses at room temperature, it gave a median 0.8 of the measured value, and 0.65 to 1.1 for eight in ten. About a quarter of those were measured as diffusivities, which we multiplied by our own heat capacities. For 19 oxide and nitride films the median was 0.8 too, but that range was 0.5 to 1.6, and it predicted the changes between one laboratory's films no better than assuming none. In–Zn and In–Ga–Zn oxides read 0.45 to 0.75, and no oxide of Hf or Zr could be checked. Other temperatures are nearly unchecked, and the cold values can be much lower still, as Si₃N₄'s was at 100 K.", "at_300_k_w_per_m_k": 1.19, "along_x_y_and_z_at_300_k_w_per_m_k": [1.21, 1.18, 1.17], "by_temperature_w_per_m_k": {"100 K": 0.5, "150 K": 0.756, "200 K": 0.946, "250 K": 1.08, "300 K": 1.19, "400 K": 1.32, "500 K": 1.39, "600 K": 1.44}}, "dielectric_response": {"method": "Perturbation theory in r²SCAN+rVV10 by our DFT code, on a shifted 2×2×2 mesh, with the ions' part from the harmonic modes at Γ. One soft mode can dominate that part in a cell.", "known_error": "These weren't themselves checked against measurements. In 356 oxide cells both constants were a median 2% above those of a method in VASP, whose static constant erred by about 25% against measured oxides. That one was 1.6 to 1.8 times too high for five of nine films with much La or Zr, and only 0.4 to 0.6 of the four highest measured constants, those of Nb₂O₅, SrTa₂O₆, LaLuO₃ and a bismuth borate.", "electronic_dielectric_constant": 2.66, "static_dielectric_constant": 7.41, "mean_born_charges_e": {"Al": 2.72, "Ca": 2.37, "O": -1.77, "Si": 3.12}}, "run_times": ["r²SCAN+rVV10 relaxation, perturbation theory with a field and Allen–Feldman sums in our DFT code (103 atoms): 398 s on 16 vCPUs (AMD EPYC)."]}